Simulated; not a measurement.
{"formula": "Y2RhSn2", "space_group": "C2/m", "property": "orbital make-up of the electronic states", "method": {"name": "r²SCAN, with Löwdin's projections of the states", "program": "our DFT code", "known_error": "In our tests on 61 crystals, our DFT code and VASP agreed within 0.05 eV on a centre and 1 point on a share nine times in ten, but another choice of orbitals often changes a share by 10 to 60% of itself, and typically moves a centre by 0.1 eV, or by 0.3 for an early metal's d and 0.7 for a metal's p."}, "notes": ["Our DFT code projects the states on free atoms' orbitals, made orthogonal by Löwdin's method, and our own script averages over energy, so counts and shares are approximate.", "A shell's centre is the mean energy of the middle 80% of its filled states, over all its element's atoms, and its marks are the means around their 10% and 90% points. Its count includes its share of the bonds, so a formally empty shell has one too.", "Energies are from the Fermi level, and states are counted down to −12 eV, or −17 for Y 4d, Sn 5s and Sn 5p. A shell may have gaps between its marks, so its centre is a mean and needn't be a level. Weight in a distant band can pull a mark far out, and the centre too.", "Densities of states are of both spins, and are converged to about 5%, except beside narrow peaks and in dips. Those at the Fermi level are averaged over about 0.1 eV, so beside a steep edge they take in its tail.", "The rest of the states lies in shells that aren't named, such as most elements' outer s, or in no orbital, as between the atoms. Most metals' empty p shells aren't projected on, so their neighbours' counts and shares take in part of that weight.", "The d shell of Y is wide enough to take in part of the neighbours' states, so its weight in the filled states and at the Fermi level can be too high.", "These states are calculated without spin–orbit coupling, which would split Sn 5p."], "structure": {"cell": {"a": 10.936, "b": 4.492, "c": 10.914, "beta": 116.15}, "sites": [["Y", "4i", -0.001, 0, 0.1693], ["Y", "4i", 0.1859, 0, 0.6247], ["Rh", "4i", 0.2776, 0, 0.1693], ["Sn", "4i", 0.3448, 0, 0.9477], ["Sn", "4i", 0.4716, 0, 0.618]], "relaxed_in": "r²SCAN", "starting_structure": "a calculated one from the Alexandria database"}, "values": {"filled_shells": {"Y 4d": {"electrons_per_atom": 2.0, "centre_eV": -2.15, "lower_mark_eV": -6.3, "upper_mark_eV": -0.4}, "Rh 4d": {"electrons_per_atom": 8.4, "centre_eV": -2.4, "lower_mark_eV": -3.7, "upper_mark_eV": -1.2}, "Sn 5s": {"electrons_per_atom": 1.3, "centre_eV": -7.83, "lower_mark_eV": -9.2, "upper_mark_eV": -4.4}, "Sn 5p": {"electrons_per_atom": 2.9, "centre_eV": -2.67, "lower_mark_eV": -5.0, "upper_mark_eV": -0.8}}, "states_at_the_fermi_level_per_eV_per_atom": 0.47, "mean_states_per_eV_per_atom_in_ranges_from_the_fermi_level": {"−1.5 to 0 eV": 0.64, "−0.3 to 0 eV": 0.5, "0 to 0.3 eV": 0.42, "0 to 1.5 eV": 0.54}, "shares_at_the_fermi_level_percent": {"Y 4d": 51, "Sn 5p": 23, "Rh 4d": 17, "Sn 5s": 2, "the rest": 7}, "states_at_the_fermi_level_per_eV_per_atom_of_its_element": {"Y 4d": 0.6, "Rh 4d": 0.4, "Sn 5s": 0.019, "Sn 5p": 0.27}}, "ground_state": {"method": "r²SCAN", "program": "our DFT code", "energy_above_hull_meV_per_atom": 0, "magnetic_order": "none"}, "notes_on_the_results": {"notes": ["Within 1.5 eV of the Fermi level the density of states, per eV and atom and averaged over about 0.1 eV, is highest (1.00) at the lower end of that range. Within 1.5 eV of the Fermi level it is lowest (0.33) at +1.05 eV."]}, "run_times": {"this_property": ["Our DFT code, r²SCAN single point with density of states (10 atoms, 9×9×9 k-mesh, 16×16×16 k-mesh for the density of states): 2.4 min on 16 vCPUs (AMD EPYC)."]}}